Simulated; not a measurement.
{"formula": "Sr7PoBr12", "space_group": "R-3", "property": "relaxed structure and formation energy", "method": {"name": "r²SCAN+rVV10", "program": "our DFT code", "known_error": "On compounds with a large volume per atom in our tests, it missed measured formation enthalpies by 0.06 eV per atom and volumes by 1.7% on average."}, "notes": ["A learned potential took the relaxation's first steps, and DFT finished it. No distortion of lower symmetry was looked for, except any that an order of spins or orbitals brings, so the crystal may be unstable against one.", "The values with spin–orbit coupling rest on a further run, with no atom moved. All the others leave it out. In our tests on six compounds, our DFT code and VASP differed by 0.01 eV per atom on average in the coupling's effect on the formation energy.", "The hull is built from a list of measured and predicted phases of these elements, in the same method. Most of those were relaxed by a learned potential and then loosely by DFT, which in a few left the potential's cell as it was.", "Without spin–orbit coupling, which lowers free atoms of Tl, Pb, Bi and Po, the cohesive energy is too high.", "The density takes Po's mass number as 209.", "A label such as Sr1 counts that element's sites, in the structure's order.", "Our list of phases has no other structure of this formula, so none was compared.", "Nearly all the compounds of Po from which the hull is built are copies of like elements' compounds, so a missing competing phase is likelier than usual.", "Polonium has no stable isotope, so this crystal is radioactive.", "Without spin–orbit coupling, the gap in r²SCAN+rVV10 of a compound of Pb, Bi or Po can be far wider than the real one, as it is in PbTe and Bi₂Te₃.", "With spin–orbit coupling a gap in r²SCAN+rVV10 is usually too narrow, so it needn't be nearer the real one than the gap without."], "structure": {"cell": {"a": 16.01, "c": 10.962}, "sites": [["Sr", "3a", 0, 0, 0], ["Sr", "18f", 0.0374, 0.1851, 0.3226], ["Po", "3b", 0, 0, 0.5], ["Br", "18f", 0.0338, 0.5798, 0.1576], ["Br", "18f", 0.0356, 0.1652, 0.8311]], "relaxed_in": "r²SCAN+rVV10", "before_relaxation": {"source": "a guess, made by putting other elements into a known structure and scaling its cell", "space_group": "R-3", "cell": {"a": 16.405, "c": 11.436}, "sites": [["Sr", "3a", 0, 0, 0], ["Sr", "18f", 0.038, 0.18, 0.3341], ["Po", "3b", 0, 0, 0.5], ["Br", "18f", 0.0311, 0.5833, 0.1523], ["Br", "18f", 0.0369, 0.1637, 0.8255]]}}, "values": {"formation_energy_eV_per_atom": -2.274, "energy_above_hull_meV_per_atom": 84, "cohesive_energy_eV_per_atom": 3.97, "band_gap_eV": 4.05, "gap_is_direct": true, "least_direct_gap_eV": 4.05, "density_g_per_cm3": 3.65, "volume_Å3_per_atom": 40.55, "magnetic_order": "none", "formation_energy_with_spin_orbit_eV_per_atom": -2.259, "band_gap_with_spin_orbit_eV": 3.55, "least_direct_gap_with_spin_orbit_eV": 3.55, "dimensions_of_bonding": 3, "is_polar": false, "nearest_neighbours_Å": {"Sr–Br": 3.0, "Sr–Po": 3.34}, "neighbours": {"Sr1": "6 Br at 3.04 Å [SrBr₆ octahedron, angles 87 to 93°]", "Sr2": "5 Br at 3.00 to 3.10 Å and 1 Po at 3.34 Å", "Po": "6 Sr at 3.34 Å [octahedron]", "Br1": "3 Sr (1 at 3.00, 1 at 3.03 and 1 at 3.08 Å)", "Br2": "3 Sr (1 at 3.04, 1 at 3.05 and 1 at 3.10 Å)"}, "lowest_mixture_of_other_formulas": [{"formula": "SrBr2", "space_group": "P4/n", "share_of_atoms": 0.9, "formation_energy_eV_per_atom": -2.424, "structure_is_from": "the Materials Project"}, {"formula": "SrPo", "space_group": "Fm-3m", "share_of_atoms": 0.1, "formation_energy_eV_per_atom": -1.764}], "energy_above_that_mixture_meV_per_atom": 84}, "notes_on_the_results": {"notes": ["Through its 6 Br, Sr1 shares edges with 6 Sr. Through its 5 Br, Sr2 shares edges with 2 Sr, and corners with 6 Sr (Sr–Br–Sr 100 to 163°). That count leaves out Po.", "The formation energy is relative to fcc Sr (ferromagnetic in r²SCAN+rVV10, unlike the real metal; the moments lower that metal by about 8 meV per Sr atom), simple cubic Po and solid Br₂.", "No moments survive from a start with parallel spins.", "The band gap is direct, at Γ. The valence bands are as high at the zone-boundary point k = (0.5, 0, 0.5), to within 0.01 eV. Here k is in the reciprocal axes of the conventional cell."]}, "run_times": {"relaxation_and_ground_state": ["The learned potential PET-MAD, first guess at the structure, which DFT may not use (20 atoms): 13 s on 4 vCPUs (AMD EPYC).", "Our DFT code, r²SCAN+rVV10 single point (20 atoms, 3×3×3 k-mesh, spin-polarised): 33 s on 16 vCPUs (Intel Xeon).", "Our DFT code, r²SCAN+rVV10 single point (20 atoms, 2×2×2 k-mesh): 58 s on 4 vCPUs (Intel Xeon).", "Our DFT code, r²SCAN+rVV10 relaxation, 2 runs (20 atoms): 34 s (4×4×4 k-mesh, 2 steps) and 2.0 min (3×3×3 k-mesh, 7 steps) on 16 vCPUs (Intel Xeon).", "Our DFT code, r²SCAN+rVV10 single point with band energies, 2 runs (20 atoms, 3×3×3 k-mesh): 26 s (bands at 31 k-points) and 28 s (bands at 26 k-points) on 16 vCPUs (Intel Xeon).", "Our DFT code, r²SCAN+rVV10+SOC single point with band energies, 2 runs (20 atoms, 2×2×2 k-mesh): 2.6 min (bands at 7 k-points) and 18 min (with a search for the band edges over many further k-points) on 16 vCPUs (Intel Xeon).", "Together these used 6.6 vCPU-hours."]}}